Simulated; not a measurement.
{"formula": "Y3Ni4In2", "space_group": "C2/m", "property": "relaxed structure and formation energy", "method": {"name": "r²SCAN", "program": "dft", "known_error": "On alloys and other crystals with few anions or none in our tests, it missed measured formation enthalpies by 0.05 eV per atom and volumes by 1.5% on average. Its competing phases and elements may have used any of our builds. Put on one zero, their energies agreed within 0.13 meV per atom in nine of ten, but about one magnetic run in fifty ended in another state."}, "notes": ["A learned potential took the relaxation's first steps, and DFT finished it. No distortion of lower symmetry was looked for, except any that an order of spins or orbitals brings, so the crystal may be unstable against one.", "The hull is built from a list of measured and predicted phases of these elements, in the same method. Most of those were relaxed by a learned potential and then loosely by DFT, which in a few left the potential's cell as it was.", "In our tests the cohesive energies of 22 transition metals missed by 0.4 eV per atom on average, and a compound carries its elements' errors in proportion.", "The states at the Fermi level are averaged over about 0.1 eV.", "A label such as Y1 counts that element's sites, in the structure's order.", "The formation energy is relative to hcp Y (ferromagnetic in r²SCAN, unlike the real metal; the moments lower that metal by about 40 meV per Y atom), ferromagnetic fcc Ni and tetragonal In.", "Our list of phases has no other structure of this formula, so none was compared."], "structure": {"cell": {"a": 9.675, "b": 4.262, "c": 8.465, "beta": 95.04}, "sites": [["Y", "2a", 0, 0, 0], ["Y", "4i", 0.3701, 0, 0.6163], ["Ni", "4i", 0.0751, 0, 0.6207], ["Ni", "4i", 0.2733, 0, 0.9189], ["In", "4i", 0.3246, 0, 0.221]], "relaxed_in": "r²SCAN", "before_relaxation": {"source": "a calculated one from the Open Quantum Materials Database", "space_group": "C2/m", "cell": {"a": 9.66, "b": 4.296, "c": 8.516, "beta": 94.54}, "sites": [["Y", "2a", 0, 0, 0], ["Y", "4i", 0.3706, 0, 0.6159], ["Ni", "4i", 0.0751, 0, 0.6213], ["Ni", "4i", 0.2761, 0, 0.919], ["In", "4i", 0.3231, 0, 0.2224]]}}, "values": {"formation_energy_eV_per_atom": -0.43, "energy_above_hull_meV_per_atom": 75, "cohesive_energy_eV_per_atom": 4.4, "band_gap_eV": 0.0, "states_at_fermi_level_per_eV_per_atom": 0.66, "unenhanced_sommerfeld_coefficient_mJ_per_K2_per_mol_of_atoms": 1.56, "density_g_per_cm3": 6.98, "volume_Å3_per_atom": 19.32, "magnetic_order": "none", "dimensions_of_bonding": 3, "is_polar": false, "nearest_neighbours_Å": {"Ni–Ni": 2.4, "Ni–In": 2.56, "Y–Ni": 2.79}, "neighbours": {"Y1": "8 Ni (2 at 2.79, 4 at 3.09 and 2 at 3.35 Å) and 6 In (4 at 3.39 and 2 at 3.51 Å)", "Y2": "6 Ni at 2.80 to 3.01 Å, 4 In (1 at 3.15, 2 at 3.23 and 1 at 3.34 Å) and 3 Y (1 at 3.33 and 2 at 3.61 Å)", "Ni1": "2 Ni at 2.40 and 3.03 Å, 2 In at 2.66 Å and 6 Y at 2.86 to 3.35 Å", "Ni2": "3 In (1 at 2.56 and 2 at 2.58 Å), 3 Ni (2 at 2.60 and 1 at 3.03 Å) and 4 Y (1 at 2.79, 1 at 2.80 and 2 at 3.09 Å)", "In": "5 Ni (1 at 2.56, 2 at 2.58 and 2 at 2.66 Å) and 7 Y at 3.15 to 3.51 Å [distorted icosahedron]"}, "lowest_mixture_of_other_formulas": [{"formula": "Y2Ni2In", "space_group": "Cmmm", "share_of_atoms": 0.556, "formation_energy_eV_per_atom": -0.537, "structure_is_from": "the Materials Project"}, {"formula": "YNi2In", "space_group": "Pmma", "share_of_atoms": 0.444, "formation_energy_eV_per_atom": -0.466, "structure_is_by_analogy": true}], "energy_above_that_mixture_meV_per_atom": 75}, "notes_on_the_results": {"notes": ["No lower state came from starting with parallel or opposed spins."]}, "run_times": {"relaxation_and_ground_state": ["The learned potential PET-OMat, first guess at the structure, which DFT may not use (9 atoms): 12 s on 4 vCPUs (Intel Xeon).", "r²SCAN single point, 2 runs (9 atoms): 14 s (200 k-points, light settings) and 18 s (72 k-points, spin-polarised) on 4 vCPUs (AMD EPYC).", "r²SCAN single point, 9 runs: from 9 s (9 atoms, 200 k-points, spin-polarised, light settings) to 27 s (18 atoms, 100 k-points, spin-polarised, light settings) on 16 vCPUs (AMD EPYC), summing to 2.0 min.", "r²SCAN relaxation (9 atoms, 240 k-points, 6 steps): 15 s on 16 vCPUs (AMD EPYC).", "r²SCAN single point with band energies (9 atoms, 288 k-points, bands at 348 k-points): 15 s on 16 vCPUs (AMD EPYC).", "Together these used 44 vCPU-minutes."]}}